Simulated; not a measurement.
{"formula": "PbIrBr6", "space_group": "C2/m", "property": "relaxed structure and formation energy", "method": {"name": "r²SCAN+rVV10", "program": "our DFT code", "known_error": "On crystals of molecules or chains in our tests, it missed measured formation enthalpies by 0.07 eV per atom and volumes by 3% on average. Its competing phases and elements may have used any of our builds. Put on one zero, their energies agreed within 0.13 meV per atom in nine of ten, but about one magnetic run in fifty ended in another state."}, "notes": ["The values with spin–orbit coupling rest on a further run, with no atom moved. All the others leave it out. In our tests on six compounds, our DFT code and VASP differed by 0.01 eV per atom on average in the coupling's effect on the formation energy.", "The hull is built from a list of measured and predicted phases of these elements, in the same method. Most of those were relaxed by a learned potential and then loosely by DFT, which in a few left the potential's cell as it was.", "In our tests the cohesive energies of 22 transition metals missed by 0.4 eV per atom on average, and a compound carries its elements' errors in proportion.", "Without spin–orbit coupling, which lowers free atoms of Tl, Pb, Bi and Po, the cohesive energy is too high.", "The states at the Fermi level are averaged over about 0.1 eV.", "A label such as Br1 counts that element's sites, in the structure's order.", "The formation energy is relative to fcc Pb, fcc Ir and solid Br₂.", "Our list of phases has no other structure of this formula, so none was compared."], "caution": "Some of these results are doubtful; see the notes after them.", "structure": {"cell": {"a": 8.286, "b": 9.689, "c": 7.316, "beta": 116.34}, "sites": [["Pb", "2a", 0, 0, 0], ["Ir", "2c", 0, 0, 0.5], ["Br", "4i", 0.2724, 0, 0.4423], ["Br", "8j", 0.1309, 0.1801, 0.7664]], "relaxed_in": "r²SCAN+rVV10", "before_relaxation": {"source": "a calculated one from the Alexandria database", "space_group": "C2/m", "cell": {"a": 8.733, "b": 10.617, "c": 7.343, "beta": 113.89}, "sites": [["Pb", "2a", 0, 0, 0], ["Ir", "2c", 0, 0, 0.5], ["Br", "4i", 0.2543, 0, 0.424], ["Br", "8j", 0.1252, 0.1657, 0.7611]]}}, "values": {"formation_energy_eV_per_atom": -0.509, "energy_above_hull_meV_per_atom": 80, "cohesive_energy_eV_per_atom": 2.96, "band_gap_eV": 0.0, "states_at_fermi_level_per_eV_per_atom": 0.51, "unenhanced_sommerfeld_coefficient_mJ_per_K2_per_mol_of_atoms": 1.21, "density_g_per_cm3": 5.54, "volume_Å3_per_atom": 32.9, "magnetic_order": "none", "formation_energy_with_spin_orbit_eV_per_atom": -0.49, "band_gap_with_spin_orbit_eV": 0.0, "states_at_fermi_level_with_spin_orbit_per_eV_per_atom": 0.45, "dimensions_of_bonding": 1, "is_polar": false, "nearest_neighbours_Å": {"Ir–Br": 2.47, "Pb–Br": 2.96}, "neighbours": {"Pb": "6 Br (4 at 2.96 and 2 at 3.01 Å)", "Ir": "6 Br (2 at 2.47 and 4 at 2.48 Å) [IrBr₆ octahedron]", "Br1": "1 Ir at 2.47 Å and 1 Pb at 3.01 Å (Ir–Br–Pb 83°)", "Br2": "1 Ir at 2.48 Å and 1 Pb at 2.96 Å (Ir–Br–Pb 84°)"}, "shortest_distances_of_other_pairs_Å": {"Pb–Ir": 3.66}, "lowest_mixture_of_other_formulas": [{"formula": "IrBr3", "space_group": "Fddd", "share_of_atoms": 0.5, "formation_energy_eV_per_atom": -0.388, "structure_is_by_analogy": true}, {"formula": "PbBr2", "space_group": "Pnma", "share_of_atoms": 0.375, "formation_energy_eV_per_atom": -1.055, "structure_is_from": "the Materials Project"}, {"formula": "Br2", "share_of_atoms": 0.125}], "energy_above_that_mixture_meV_per_atom": 80}, "notes_on_the_results": {"notes": ["DFT reaches this structure both by itself and after a learned potential has taken the relaxation's first steps. No distortion of lower symmetry was looked for, except any that an order of spins or orbitals brings, so the crystal may be unstable against one.", "Through its 6 Br, Pb shares faces with 2 Ir. Through its 6 Br, Ir shares faces with 2 Pb.", "The strongest bonds, judged by their lengths, form chains, and the shortest contact between those is Br–Br at 3.38 Å.", "No lower state came from starting with parallel or opposed spins. The first, coarse run had moments, which died in the relaxation.", "In our runs, under 1% of the halogen-rich crystals that began from a measured structure were metals without moments. So the real crystal may distort, split its valences or take moments, and have a gap, though HSE06 seldom opened one in such a metal's own structure."]}, "run_times": {"relaxation_and_ground_state": ["The learned potential PET-MAD, first guess at the structure, which DFT may not use (8 atoms): 11 s on 4 vCPUs (AMD EPYC).", "Our DFT code, r²SCAN+rVV10 single point, 8 runs (8 atoms): from 9 s (80 k-points, light settings) to 17 s (80 k-points, spin-polarised, light settings) on 4 vCPUs, summing to 1.8 min.", "Our DFT code, r²SCAN+rVV10 single point, 4 runs (16 atoms, spin-polarised, light settings): from 6 s (40 k-points) to 16 s (36 k-points) on 16 vCPUs, summing to 46 s.", "Our DFT code, r²SCAN+rVV10 relaxation, 6 runs (8 atoms): from 7 s (45 k-points, spin-polarised, 5 steps) to 40 s (160 k-points, spin-polarised, 7 steps) on 16 vCPUs, summing to 2.1 min.", "Our DFT code, r²SCAN+rVV10 single point with band energies (8 atoms, 160 k-points, bands at 259 k-points): 12 s on 16 vCPUs (Intel Xeon).", "Our DFT code, r²SCAN+rVV10 single point with density of states (8 atoms, 80 k-points, 640-point k-mesh for the density of states): 6 s on 16 vCPUs (AMD EPYC).", "Our DFT code, r²SCAN+rVV10+SOC single point with density of states (8 atoms, 80 k-points, 640-point k-mesh for the density of states): 31 s on 16 vCPUs (Intel Xeon).", "Together these used 67 vCPU-minutes."]}}